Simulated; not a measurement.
{"formula": "Ta5Ru6Cu", "space_group": "Immm", "property": "Bader charges", "method": {"name": "r²SCAN, with Bader's analysis of the density", "program": "our DFT code", "known_error": "In our tests on over 100 crystals, our DFT code's and VASP's mean charges of an element differed by 0.01 e in the median, and by about 0.3 e at most, in perchlorates, where our DFT code's match a calculation with all the electrons."}, "notes": ["Sites are numbered by element in the order of the structure's list, and are given only where an element's atoms differ by 0.05 e or more.", "A Bader charge is not an oxidation state: in a salt it's usually smaller, and in an alloy it also counts how the atoms share the space.", "Our own script averages the atoms' charges, and gives any maximum of the density on a bond between two like atoms of a non-metal or metalloid to those atoms.", "Electrons between the atoms, as in an electride, count as an atom's unless the density has a maximum there.", "The values leave out spin–orbit coupling."], "structure": {"cell": {"a": 4.412, "b": 6.256, "c": 13.212}, "sites": [["Ta", "2a", 0, 0, 0], ["Ta", "4i", 0, 0, 0.3406], ["Ta", "4j", 0.5, 0, 0.1651], ["Ru", "4h", 0, 0.251, 0.5], ["Ru", "8l", 0, 0.2489, 0.1691], ["Cu", "2d", 0.5, 0, 0.5]], "relaxed_in": "r²SCAN", "starting_structure": "a calculated one from the Alexandria database"}, "values": {"mean_charges_e": {"Ta": 1.28, "Ru": -1.07, "Cu": -0.03}, "charges_of_unlike_sites_e": {"Ru1": -1.02, "Ru2": -1.09}, "mean_basin_volumes_Å3": {"Ta": 13.0, "Ru": 17.6, "Cu": 11.8}}, "ground_state": {"method": "r²SCAN", "program": "our DFT code", "energy_above_hull_meV_per_atom": 6, "magnetic_order": "none"}, "run_times": {"this_property": ["Our DFT code, r²SCAN single point with Bader charges (12 atoms, 480 k-points): 62 s on 4 vCPUs (AMD EPYC)."]}}